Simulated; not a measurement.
{"formula": "SrCu2O2", "space_group": "I4_1/amd", "property": "relaxed structure and ground state", "method": {"name": "optB86b-vdW", "program": "VASP 6.6.1", "in_general": "The crystal is relaxed with density functional theory in VASP, a plane-wave PAW code, using optB86b-vdW, a nonlocal van der Waals functional, with spin. DFT starts from a learned potential's guess (PET-MAD or PET-OMat) where that lies near the starting structure, and from the starting structure too where the guess goes far. A few collinear magnetic orders are tried wherever a moment survives, and the relaxation keeps the starting symmetry unless such an order lowers it. All this is at 0 K, for perfectly ordered crystals, without zero-point energy, spin–orbit coupling or a Hubbard U. VASP gives the energies, forces and stresses, and our own optimiser moves the atoms and the cell, with the stress corrected for the finite cutoff."}, "values": {"volume_Å3_per_atom": 14.61, "density_g_per_cm3": 5.61, "formation_energy_eV_per_atom": -1.511, "band_gap_eV": 1.87, "least_direct_gap_eV": 1.87, "magnetic_order": "none"}, "structure": {"origin_choice": 2, "cell": {"a": 5.446, "c": 9.851}, "sites": [["Sr", "4a", 0, 0.75, 0.125], ["Cu", "8d", 0, 0, 0.5], ["O", "8e", 0, 0.25, 0.1233]], "relaxed_in": "optB86b-vdW", "starting_structure": "a calculated one from the Materials Project", "before_relaxation": {"space_group": "I4_1/amd", "origin_choice": 2, "cell": {"a": 5.451, "c": 9.829}, "sites": [["Sr", "4a", 0, 0.75, 0.125], ["Cu", "8d", 0, 0, 0.5], ["O", "8e", 0, 0.25, 0.1248]]}}, "notes_on_the_results": {"notes": ["Relaxed SrCu₂O₂: space group I4_1/amd, 10 atoms in the primitive cell, 14.61 Å³ per atom, 5.61 g/cm³", "Neighbours: Sr has 6 O (2 at 2.45 and 4 at 2.72 Å) [SrO₆ octahedron, uneven bonds]. Cu has 2 O at 1.85 Å (180° apart) and 2 Cu at 2.72 Å. O has 2 Cu at 1.85 Å (95° apart) and 3 Sr (1 at 2.45 and 2 at 2.72 Å). The shortest Sr–Cu distance is 3.28 Å and Sr–Sr 3.67 Å.", "Formation energy: −1.511 eV per atom, from fcc Sr (space group Fm-3m), fcc Cu (space group Fm-3m) and O₂ molecules.", "Magnetism: no moments survive from a start with parallel spins.", "Band gap (optB86b-vdW): 1.87 eV, direct, at Γ."]}, "run_times": {"this_calculation": ["VASP, optB86b-vdW single point, 2 runs (10 atoms): 37 s (32 k-points, spin-polarised, light settings) and 78 s (147 k-points) on 16 vCPUs (AMD EPYC).", "The learned potential PET-OMat, finite-difference Hessian to precondition DFT's relaxation (10 atoms): 7 s on 4 vCPUs (Intel Xeon).", "VASP, optB86b-vdW relaxation (10 atoms, 32 k-points, 3 steps): 84 s on 16 vCPUs (AMD EPYC).", "VASP, optB86b-vdW single point with band energies (10 atoms, 75 k-points, bands at 64 k-points): 95 s on 16 vCPUs (AMD EPYC).", "Together these used 79 vCPU-minutes."]}}